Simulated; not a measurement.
{"formula": "Fe11InO16", "space_group": "Cmcm", "property": "electric field gradients and quadrupole couplings", "method": {"name": "r²SCAN+U (U = 2.5 eV on Fe)", "program": "dft", "known_error": "In our tests on 74 crystals, none a known magnet or with a U, 83 quadrupole couplings lay typically 10% from the measured ones, but small ones can be far off, and in four salts with nearly degenerate d orbitals Fe's Mössbauer splittings were mostly 1.6 to 3 times too large."}, "notes": ["The gradients are for atoms at rest. Vzz is the tensor's principal value of largest size. A coupling is the size of eQVzz/h, for the isotope's tabulated quadrupole moment Q (Stone, IAEA, INDC(NDS)-0833, 2021). A site's number counts its element's sites in the structure's order.", "Spin–orbit coupling is left out, which can move the gradients at and beside In. In our tests it moved some heavy elements' by next to nothing, and Bi's in Bi₂Se₃ by over half.", "The gradients are those of the magnetic state, whose order, uneven filling of the orbitals or slight distortion can give a site a gradient or an asymmetry that the structure's symmetry forbids. Where it makes a site's atoms differ, the largest is given. An NQR line leaves out the hyperfine field of that order, which would split it.", "The remaining notes are on the crystal's structure and ground state.", "In our tests on oxides, the gap in r²SCAN with a U missed measured ones by 0.5 eV on average, and was about as often too wide as too narrow.", "r²SCAN+U can choose the wrong magnetic order, or give one to a crystal that really has none."], "caution": "The crystal's structure or ground state is in some doubt; see the notes after the results.", "structure": {"cell": {"a": 11.978, "b": 17.108, "c": 6.016}, "sites": [["Fe", "4a", 0, 0, 0], ["Fe", "4b", 0, 0.5, 0], ["Fe", "4c", 0, 0.189, 0.25], ["Fe", "8d", 0.25, 0.25, 0], ["Fe", "8g", 0.1329, 0.3725, 0.25], ["Fe", "8g", 0.1178, 0.8786, 0.25], ["Fe", "8g", 0.2495, 0.0606, 0.25], ["In", "4c", 0, 0.6884, 0.25], ["O", "8f", 0, 0.1258, 0.5058], ["O", "8f", 0, 0.3837, 0.0259], ["O", "8g", 0.1157, 0.4984, 0.25], ["O", "8g", 0.1231, 0.996, 0.25], ["O", "8g", 0.1232, 0.2576, 0.25], ["O", "8g", 0.1375, 0.7591, 0.25], ["O", "16h", 0.2542, 0.1227, 0.5102]], "relaxed_in": "r²SCAN+U (U = 2.5 eV on Fe)", "starting_structure": "a calculated one from the Materials Project"}, "values": {"sites": {"Fe1": {"Vzz_1e21_V_per_m2": 18.2, "asymmetry": 0.38}, "Fe2": {"Vzz_1e21_V_per_m2": -2.47, "asymmetry": 0.43}, "Fe3": {"Vzz_1e21_V_per_m2": 2.56, "asymmetry": 0.4}, "Fe4": {"Vzz_1e21_V_per_m2": 13.1, "asymmetry": 0.31}, "Fe5": {"Vzz_1e21_V_per_m2": 1.75, "asymmetry": 0.61}, "Fe6": {"Vzz_1e21_V_per_m2": 6.42, "asymmetry": 0.77}, "Fe7": {"Vzz_1e21_V_per_m2": 3.67, "asymmetry": 0.26}, "In": {"Vzz_1e21_V_per_m2": 3.37, "asymmetry": 0.24, "Vzz_axis": "along c", "isotope": "115In", "quadrupole_coupling_size_MHz": 63.0, "highest_NQR_line_MHz": 10.4}, "O1": {"Vzz_1e21_V_per_m2": 2.81, "asymmetry": 0.65, "isotope": "17O", "quadrupole_coupling_size_MHz": 1.74, "highest_NQR_line_MHz": 0.487}, "O2": {"Vzz_1e21_V_per_m2": 4.81, "asymmetry": 0.01, "isotope": "17O", "quadrupole_coupling_size_MHz": 2.98, "highest_NQR_line_MHz": 0.893}, "O3": {"Vzz_1e21_V_per_m2": 2.75, "asymmetry": 0.27, "isotope": "17O", "quadrupole_coupling_size_MHz": 1.7, "highest_NQR_line_MHz": 0.503}, "O4": {"Vzz_1e21_V_per_m2": 3.45, "asymmetry": 0.12, "isotope": "17O", "quadrupole_coupling_size_MHz": 2.14, "highest_NQR_line_MHz": 0.64}, "O5": {"Vzz_1e21_V_per_m2": 3.07, "asymmetry": 0.23, "isotope": "17O", "quadrupole_coupling_size_MHz": 1.9, "highest_NQR_line_MHz": 0.564}, "O6": {"Vzz_1e21_V_per_m2": 5.67, "asymmetry": 0.12, "isotope": "17O", "quadrupole_coupling_size_MHz": 3.51, "highest_NQR_line_MHz": 1.05}, "O7": {"Vzz_1e21_V_per_m2": 3.37, "asymmetry": 0.3, "isotope": "17O", "quadrupole_coupling_size_MHz": 2.08, "highest_NQR_line_MHz": 0.615}}}, "ground_state": {"method": "r²SCAN+U", "program": "dft", "energy_above_hull_meV_per_atom": 12, "magnetic_order": "ferrimagnetic"}, "notes_on_the_results": {"notes": ["By Löwdin's projections, In's p orbital along the axis of Vzz holds 0.41 electrons, and the two across it 0.42 each on average. These counts move charge from anions to cations, so they compare only between sites with like neighbours, and to about 0.03 electron. In our tests an imbalance of under 0.2 electron followed the gradient poorly.", "The remaining notes are on the crystal's structure and ground state.", "The lowest calculated mixture of competing phases rests on the fitted energy of Fe, with which that metal's compounds are usually off by 0.1 eV for each of its atoms, and seldom by over 0.3. Alloys and other metal-rich compounds of Fe are left out in r²SCAN+U, and one of them might lower the mixture.", "The electrons with a U may settle in several states, and this is the lowest that a search found in this cell."]}, "run_times": {"this_property": ["r²SCAN+U single point with electric field gradients (56 atoms, 72 k-points, spin-polarised): 3.0 min on 16 vCPUs (Intel Xeon).", "r²SCAN+U single point (56 atoms, 72 k-points, spin-polarised): 3.3 min on 16 vCPUs (Intel Xeon).", "Together these used 1.7 vCPU-hours."]}}